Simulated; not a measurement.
{"formula": "Cs2ThBr4F2", "space_group": "C2/m", "property": "orbital make-up of the electronic states", "method": {"name": "r²SCAN+rVV10, with Löwdin's projections of the states", "program": "our DFT code", "known_error": "In our tests on 61 crystals, our DFT code and VASP agreed within 0.05 eV on a centre and 1 point on a share nine times in ten, but another choice of orbitals often changes a share by 10 to 60% of itself, and typically moves a centre by 0.1 eV, or by 0.3 for an early metal's d and 0.7 for a metal's p."}, "notes": ["Our DFT code projects the states on free atoms' orbitals, made orthogonal by Löwdin's method, and our own script averages over energy, so counts and shares are approximate.", "A shell's centre is the mean energy of the middle 80% of its filled states, over all its element's atoms, and its marks are the means around their 10% and 90% points. Its count includes its share of the bonds, so a formally empty shell has one too.", "What a shell has below the lowest energy that is counted, as in the 2s bands of N, O and F, is left out, so its count can be short.", "Energies are from the valence-band top, and states are counted down to −12 eV, or −17 for Cs 5p. A shell may have gaps between its marks, so its centre is a mean and needn't be a level. Weight in a distant band can pull a mark far out, and the centre too.", "The shares of the highest filled and the lowest empty state are means over any states that are degenerate with them. Those within 0.3 eV can differ, since a flatter band nearby can outweigh that state.", "In reality the 5f states of Th are much changed by spin–orbit coupling and by correlation, which are left out, so their figures are only a rough guide.", "The rest of the states lies in shells that aren't named, such as most elements' outer s, or in no orbital, as between the atoms. Most metals' empty p shells aren't projected on, so their neighbours' counts and shares take in part of that weight.", "The empty d shell of Cs isn't projected on, so the other atoms' shares take in part of that weight.", "The d shell of Th is wide enough to take in part of the neighbours' states, so its weight in the filled states can be too high.", "The f shell of Th is empty in the free atom, so its count is mixed in from other states, and its weight in the filled states depends much on the projection.", "r²SCAN puts the empty f levels of Th too low, so their share of the lowest empty states can be too high.", "These states are calculated without spin–orbit coupling, which would split Br 4p, Cs 5p, Th 5f and Th 6d.", "The remaining notes are on the crystal's structure and ground state.", "The gap of a halide in r²SCAN+rVV10 is typically 25 to 35% too narrow, by our tests."], "structure": {"cell": {"a": 12.363, "b": 8.123, "c": 6.105, "beta": 102.32}, "sites": [["Cs", "4i", 0.3325, 0, 0.674], ["Th", "2a", 0, 0, 0], ["Br", "8j", 0.1041, 0.2578, 0.7922], ["F", "4i", 0.1396, 0, 0.277]], "relaxed_in": "r²SCAN+rVV10", "starting_structure": "a calculated one from the Alexandria database"}, "values": {"filled_shells": {"Cs 5p": {"electrons_per_atom": 6.0, "centre_eV": -6.37, "lower_mark_eV": -6.5, "upper_mark_eV": -6.1}, "Th 6d": {"electrons_per_atom": 1.5, "centre_eV": -2.48, "lower_mark_eV": -4.0, "upper_mark_eV": -1.0}, "Th 5f": {"electrons_per_atom": 0.6, "centre_eV": -2.0, "lower_mark_eV": -3.3, "upper_mark_eV": -0.5}, "Br 4p": {"electrons_per_atom": 5.5, "centre_eV": -0.97, "lower_mark_eV": -1.9, "upper_mark_eV": -0.3}, "F 2p": {"electrons_per_atom": 5.4, "centre_eV": -3.47, "lower_mark_eV": -4.3, "upper_mark_eV": -2.7}}, "shares_within_0.3_eV_of_the_valence_band_top_percent": {"Br 4p": 95, "Th 6d": 2, "F 2p": 1, "Th 5f": 1, "the rest": 1}, "shares_within_0.3_eV_of_the_conduction_band_bottom_percent": {"Th 5f": 84, "Th 6d": 8, "Br 4p": 3, "the rest": 5}, "shares_of_the_highest_filled_state_percent": {"Br 4p": 97, "Th 5f": 3}, "shares_of_the_lowest_empty_state_percent": {"Th 6d": 70, "Br 4p": 11, "the rest": 19}}, "ground_state": {"method": "r²SCAN+rVV10", "program": "our DFT code", "energy_above_hull_meV_per_atom": 66, "magnetic_order": "none"}, "notes_on_the_results": {"notes": ["The highest energy at which Cs 5p holds most of the states is −6.24 eV, and the next band begins 1.90 eV above that."]}, "run_times": {"this_property": ["Our DFT code, r²SCAN+rVV10 single point with density of states (9 atoms, 80 k-points, 810-point k-mesh for the density of states): 34 s on 16 vCPUs (Intel Xeon)."]}}